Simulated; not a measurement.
{"formula": "Li2PbNpCl8", "space_group": "P-1", "property": "magnetic ground state among collinear orders", "method": {"name": "r²SCAN+rVV10", "program": "dft", "known_error": "On compounds of Ce, Yb and the actinides in our tests, it told rightly whether a magnet has a net moment or is an antiferromagnet in 29 of 41, and gave moments to 30 of 43 that have no magnetic order."}, "notes": ["The moments are spins alone, and a site's is that within a sphere whose radius is about 0.4 of its atom's shortest bond.", "The values with spin–orbit coupling rest on a further run, with no atom moved and the spins started along c. All the others leave it out. A small change in an actinide's spin doesn't show that the coupling matters little.", "A partly filled 5f shell has several states in r²SCAN, and a calculation can end in one that is up to 0.1 eV per atom above the lowest, with another gap and another ranking of the magnetic orders.", "The moments on neptunium are the spins alone, without the orbital moment, which opposes the spin and is usually as large or larger. The real moments on neptunium, and their order, may be quite different, or they may vanish.", "r²SCAN puts the filled 5f levels of neptunium too high and the empty ones too low, so the real gap may be much wider than r²SCAN's, as it was by 1.5 to 2 eV in our tests of three dioxides."], "caution": "Some of these results are doubtful; see the notes after them.", "values": {"magnetic_order": "ferromagnetic", "kind_of_order_is_decided_in_this_method": false, "net_moment_μB_per_formula_unit": 3.0, "magnetisation_T": 0.11, "site_moments_μB": {"Np": 2.85}, "with_spin_orbit": {"sizes_of_spin_moments_μB": {"Np": 2.71}, "net_spin_moment_μB_per_formula_unit": 2.87}, "without_it_on_the_same_k_points": {"sizes_of_spin_moments_μB": {"Np": 2.85}, "net_spin_moment_μB_per_formula_unit": 3.0}, "list_of_orders": [{"order": "spins opposed in all of the Np–Np pairs at 6.31 Å, all at 6.52 Å and all at 8.46 Å", "energy_meV_per_magnetic_atom": -0.4}, {"order": "spins opposed in none of the Np–Np pairs at 6.31 Å, all at 6.52 Å and none at 8.46 Å", "energy_meV_per_magnetic_atom": -0.4}, {"order": "spins opposed in all of the Np–Np pairs at 6.31 Å, all at 6.52 Å and none at 8.46 Å", "energy_meV_per_magnetic_atom": 0.0}, {"order": "spins opposed in none of the Np–Np pairs at 6.31 Å, all at 6.52 Å and all at 8.46 Å", "energy_meV_per_magnetic_atom": 0.0}, {"order": "parallel spins", "energy_meV_per_magnetic_atom": 0}]}, "structure": {"cell": {"a": 6.306, "b": 6.516, "c": 8.456, "alpha": 71.61, "beta": 90.32, "gamma": 79.43}, "sites": [["Li", "2i", 0.4598, 0.3569, 0.1761], ["Pb", "1a", 0, 0, 0], ["Np", "1b", 0, 0, 0.5], ["Cl", "2i", 0.1215, 0.2331, 0.6701], ["Cl", "2i", 0.1009, 0.2633, 0.2089], ["Cl", "2i", 0.3789, 0.7528, 0.5489], ["Cl", "2i", 0.4198, 0.7363, 0.0574]], "relaxed_in": "r²SCAN+rVV10", "starting_structure": "a calculated one from the Alexandria database"}, "ground_state": {"method": "r²SCAN+rVV10", "program": "dft", "energy_above_hull_meV_per_atom": 47}, "notes_on_the_results": {"notes": ["By their coarse meshes of k-points, the list's energies can be several meV off.", "The lowest orders that were compared lie within 1 meV per magnetic atom of each other, so in this method the crystal would order only below about 10 K, if at all, unless other pairs of spins couple more strongly.", "The magnetic order is undecided, since the lowest states are too close to rank with confidence. One of them has opposed spins and no net moment, and the values are for another.", "This is the lowest state found from nine collinear starts. The list's distances and energies, per Np, are from rougher runs with fewer k-points, on the structure relaxed from parallel spins. With the full k-points, and relaxed only where that promised a gain, the best other state lies within 0.1 meV per Np of it. The gap depends on the order: in r²SCAN+rVV10 and on the same k-points, another state, with opposed spins and no net moment, has a gap that is 0.10 eV wider. The list leaves out further states, from 0.0 up."]}}